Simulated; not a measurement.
{"fragment": "H2O", "formula": "H2O", "covered_by": "chd*, 2 in the cell, or 1.2 a nm²", "abbreviations": {"chd": "1,3-cyclohexadiene, C6H8"}, "face": "Ru(10-15)", "about": "Part of a network of reactions for the thermal atomic layer deposition of Ru on itself. The slab was cut from the crystal at rev-vdW-DF2's lattice (a = 2.711, c = 4.276 Å), and is 7.2 Å thick, with its lowest 50% of atoms held. It has narrow (0001) terraces, between steps of both close-packed sorts. In rev-vdW-DF2's tests of this slab with Cl, CO and an adatom, a finer k-mesh than the energies' moved an energy of adsorption by up to 0.01 eV (0.6%), a wider cell (where the site was the same) by 0.01 eV (0.6%), and more held layers by 0.13 eV (7.0%), where the percentages are of those energies' mean size.", "method": "Plane-wave PAW DFT in our DFT code. rev-vdW-DF2 made the structures and vibrations, from starts that learned potentials proposed, and r²SCAN+rVV10, optB88-vdW and RPBE are single points on those structures. optB88-vdW is close kin to rev-vdW-DF2, so their agreement shows little. RPBE has no dispersion, so it binds large fragments too weakly, to the slab and to each other. A star marks what is adsorbed. Energies are electronic, with no zero-point energy unless they say so. PET-MAD ran with D3 dispersion. The slab is Ru100, with its lowest 50 atoms held, in a cell of 1.69 nm² by 25 Å, with a dipole correction. Its k-mesh is 2×2 shifted for structures and 2×2 shifted for energies, which are extrapolated from a Gaussian smearing of 0.2 eV. Each energy had a search for lower electronic states. rev-vdW-DF2's also tested for a magnet, and the other methods have spin only where it found one. In a bond or a structure the slab's atoms are marked (s) and the layer's (l), and z is from the slab's highest atom under the layer alone. Atoms count as bonded within 1.22 times the sum of their covalent radii plus 0.1 Å, and hollows of different stacking aren't told apart. Wavenumbers are with the slab held still, so by the reduced mass the stretch of a bond to one of its atoms is too low, by up to about half where that atom is much the lighter. The layer is held still too, so the stretch of a heavy atom's bond to one of its light atoms can be several times too low. The layer's copies are spectators, and whatever the equation names is added to them. Every structure has that same count, which stay whole on the slab but are arranged anew, and its energy is taken against the layer alone, as its own search arranged it, which needn't be the lowest way. What is added can squeeze the spectators into the rest of a small cell, which can cost more than on a wide face at this coverage. Only a metal atom that is added, bare or in a complex, may bond to spectators, and not if one of its ligands is their like. Any other bond to one counts as another species, and so as another step. Whether such a layer would form, or last at a process's temperature, isn't tested here.", "the_layer_alone_in_rev-vdW-DF2": {"copies_by_their_bonds": {"C to 1 Ru (×4)": 2}}, "known_errors": ["Against 9 binding energies of H, O and small molecules on Ru, Rh and Ir, derived from measurements, the mean absolute error was 0.33 eV (29% of the mean size) in rev-vdW-DF2, 0.49 (43%) in r²SCAN+rVV10, 0.33 (29%) in optB88-vdW and 0.29 (25%) in RPBE. In rev-vdW-DF2, all of them were too strong. RPBE's error is mostly that of NH₃ and two alkanes, which it binds too weakly or not at all. In rev-vdW-DF2, 7 differences between them of over 0.2 eV (0.61 on average) were 25% off, and 100% had the right sign. So rev-vdW-DF2 missed our pass mark (0.2 eV and 25%, with differences under 50% off and 85% right in sign). Trends between faces are barely tested. No measured case had a halogen, a precursor or a large ligand, or was on Mo or a compound.", "That check is of clean faces. Among spectators only two values were checked, water's binding among O on Ru and CO's barrier to burning among O on Rh (with 0.44 of a layer, against the measured 0.5), and the mean absolute error was 0.18 eV (20% of the mean size) in rev-vdW-DF2, 0.33 (37%) in r²SCAN+rVV10, 0.18 (21%) in optB88-vdW and 0.27 (30%) in RPBE. These are too few for a pass.", "A lower arrangement may exist. A fragment that is no step's reactant has seldom had such a start.", "Of 161 random states and tops on covered faces, a search twice as long from another seed found one lower by over 0.1 eV for 29 (18%), by 1.12 eV at most, and only a higher one for 25. It found one for 1 of the 2 that had none.", "In 14 random cases with no spin in the narrower cells, VASP's r²SCAN+rVV10 gave the saddles' heights over their two ends within 0.008 eV of this program's on average (1.0% of their mean size), and 0.04 eV at worst."], "search": "The learned potential PET-MAD relaxed 66 starts, and then 32 changes to the lowest. Another learned potential relaxed the lowest again. DFT relaxed 3 of the proposed structures.", "reaction": "H2O(g) → H2O*", "its_energy_eV": {"covered": {"rev-vdW-DF2": -0.66, "r²SCAN+rVV10": -0.79, "optB88-vdW": -0.66, "RPBE": -0.18, "range": "0.61 eV, 107% of their mean size (0.13 eV without RPBE)", "signs": "agree"}, "clean": {"rev-vdW-DF2": -0.84, "r²SCAN+rVV10": -1.0, "optB88-vdW": -0.83, "RPBE": -0.41}}, "rise_from_the_clean_face_eV": {"rev-vdW-DF2": 0.18, "r²SCAN+rVV10": 0.21, "optB88-vdW": 0.17, "RPBE": 0.23, "range": "0.06 eV, 30% of their mean size (0.04 eV without RPBE)", "signs": "agree"}, "in_rev-vdW-DF2": {"bonded": "O to 1 Ru", "bonded_on_the_clean_face": "O to 1 Ru", "bonds_to_the_slab_Å": {"O1–Ru(s)": [2.29]}, "own_bonds_Å": {"O1–H2": 0.99, "O1–H3": 0.99}, "bader_charge_e": -0.02, "bader_charges_e": {"O1": -1.11, "H2": 0.55, "H3": 0.55}, "work_function_eV": {"the_layer_alone": 4.21, "with_it": 4.23}, "wavenumbers_cm-1": "96 110 214 235 573 602 1524 3360 3420", "to_the_nearest_spectators_Å": ["H3–H(l) 2.51", "H2–H(l) 4.00"], "structure_Å": "O1 0.00 0.00 1.70; H2 -0.09 -0.91 1.33; H3 -0.81 0.46 1.36; Ru(s) 1.39 0.76 0.05; H(l) -3.08 -0.14 2.24; H(l) -1.45 -4.53 2.38"}, "notes": ["Some of the clean face's values are from a cell of another width."], "run_times": ["a search for a fragment's layers with the learned potential PET-MAD (198 atoms): 7,000 s on 16 vCPUs (AMD EPYC).", "anneals by molecular dynamics, and relaxations with a learned potential, and not DFT (128 atoms): 88 s on one shared H100.", "relaxations with a learned potential, and not DFT, 2 runs (128 to 131 atoms): 2 s each on one shared H100.", "rev-vdW-DF2 relaxation of a slab in our DFT code, 7 runs (128 to 131 atoms): 254 to 1,534 s each on 16 vCPUs (AMD EPYC, Intel Xeon).", "rev-vdW-DF2 single point on a slab in our DFT code, with a search for lower electronic states, 3 runs (128 to 131 atoms): 129 to 699 s each on 16 vCPUs (AMD EPYC, Intel Xeon).", "a search for a fragment's poses with the learned potential PET-MAD (103 atoms): 220 s on 16 vCPUs (Intel Xeon).", "a search for a fragment's poses among spectators with the learned potential PET-MAD (131 atoms): 467 s on 16 vCPUs (Intel Xeon).", "r²SCAN+rVV10 single point on a slab in our DFT code, with a search for lower electronic states, 2 runs (128 to 131 atoms): 284 to 412 s each on 16 vCPUs (AMD EPYC, Intel Xeon).", "optB88-vdW single point on a slab in our DFT code, with a search for lower electronic states, 2 runs (128 to 131 atoms): 62 to 104 s each on 16 vCPUs (AMD EPYC).", "RPBE single point on a slab in our DFT code, with a search for lower electronic states, 2 runs (128 to 131 atoms): 54 to 68 s each on 16 vCPUs (AMD EPYC).", "rev-vdW-DF2 force constants of an adsorbate by finite differences in our DFT code (131 atoms): 860 s on 16 vCPUs (Intel Xeon)."]}